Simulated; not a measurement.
{"formula": "MgZn7O8", "space_group": "P3m1", "property": "Raman spectrum", "method": {"name": "harmonic modes at Γ, from force constants, Born charges and Raman tensors by perturbation theory in r²SCAN, with Placzek's formula for a powder's areas at 532 nm and 300 K, off resonance", "program": "The DFT code, with our own scripts for the modes, their symmetries and their areas", "known_error": "In our tests on 40 insulators, half of 110 measured Raman lines were met within 1.4%, and nine in ten within 7%; the line of largest area was the one that is measured strongest in 8 of 10 crystals (whose spectra we took from memory), and no efficiency was set against a measured one."}, "notes": ["Strongest means of largest area. Widths aren't calculated, and a narrow line may stand taller.", "Only a few kinds of bond are examined in naming a mode's motion, so it may also stretch others.", "The remaining notes are on the crystal's structure and ground state.", "The gap of an oxide of Zn, Cd, In or tetravalent Sn in r²SCAN is often half the real one."], "caution": "Some of these results are doubtful; see the notes after them.", "values": {"lines_allowed_by_symmetry": 26, "strongest_line_cm-1": 99, "strongest_line_percent_of_area": 24, "strongest_line_efficiency_1e-9_per_cm_per_sr": 13, "total_efficiency_1e-9_per_cm_per_sr": 56, "lines": [{"frequency_cm-1": 90, "symmetry": "E", "area_percent_of_strongest": 67, "kinetic_energy_and_motion": "Zn 84%"}, {"frequency_cm-1": 99, "symmetry": "E", "area_percent_of_strongest": 100, "kinetic_energy_and_motion": "Zn 79%, O 16%"}, {"frequency_cm-1": 127, "symmetry": "E", "area_percent_of_strongest": 6, "kinetic_energy_and_motion": "Zn 90%"}, {"frequency_cm-1": 136, "symmetry": "A1", "area_percent_of_strongest": 9, "kinetic_energy_and_motion": "Zn 84%"}, {"frequency_cm-1": 147, "symmetry": "E", "area_percent_of_strongest": 12, "kinetic_energy_and_motion": "Zn 81%"}, {"frequency_cm-1": 174, "symmetry": "E", "area_percent_of_strongest": 1, "kinetic_energy_and_motion": "Zn 91%"}, {"frequency_cm-1": 202, "symmetry": "A1", "area_percent_of_strongest": 12, "kinetic_energy_and_motion": "Zn 75%"}, {"frequency_cm-1": 234, "symmetry": "A1", "area_percent_of_strongest": 1, "kinetic_energy_and_motion": "Zn 95%"}, {"frequency_cm-1": 243, "symmetry": "E", "area_percent_of_strongest": "<1", "kinetic_energy_and_motion": "Zn 95%"}, {"frequency_cm-1": 255, "symmetry": "A1", "area_percent_of_strongest": "<1", "kinetic_energy_and_motion": "Zn 99%"}, {"frequency_cm-1": 309, "symmetry": "A1", "area_percent_of_strongest": 1, "kinetic_energy_and_motion": "Zn 43%, Mg 38%, O 19%"}, {"frequency_cm-1": 314, "symmetry": "E", "area_percent_of_strongest": 3, "kinetic_energy_and_motion": "Zn 42%, Mg 36%, O 21%"}, {"frequency_cm-1": 387, "symmetry": "A1", "area_percent_of_strongest": 13, "kinetic_energy_and_motion": "O 78%; stretches Zn–O"}, {"frequency_cm-1": 405, "symmetry": "E", "area_percent_of_strongest": 7, "kinetic_energy_and_motion": "O 81%, Zn 17%; stretches Zn–O"}, {"frequency_cm-1": 427, "symmetry": "E", "area_percent_of_strongest": 49, "kinetic_energy_and_motion": "O 86%; stretches Zn–O"}, {"frequency_cm-1": 433, "symmetry": "E", "area_percent_of_strongest": 9, "kinetic_energy_and_motion": "O 89%; stretches Zn–O"}, {"frequency_cm-1": 458, "symmetry": "E", "area_percent_of_strongest": 20, "kinetic_energy_and_motion": "O 86%; stretches Zn–O"}, {"frequency_cm-1": 459, "symmetry": "A1", "area_percent_of_strongest": 8, "kinetic_energy_and_motion": "O 83%; stretches Zn–O"}, {"frequency_cm-1": 487, "symmetry": "E", "area_percent_of_strongest": 1, "kinetic_energy_and_motion": "O 94%; stretches Zn–O"}, {"frequency_cm-1": 498, "symmetry": "A1", "area_percent_of_strongest": 16, "kinetic_energy_and_motion": "O 88%; stretches Mg–O and Zn–O"}, {"frequency_cm-1": 518, "symmetry": "E", "area_percent_of_strongest": 12, "kinetic_energy_and_motion": "O 79%, Mg 17%"}, {"frequency_cm-1": 536, "symmetry": "A1", "area_percent_of_strongest": 26, "kinetic_energy_and_motion": "O 96%; stretches Zn–O"}, {"frequency_cm-1": 542, "symmetry": "A1", "area_percent_of_strongest": 20, "kinetic_energy_and_motion": "O 98%; stretches Zn–O"}, {"frequency_cm-1": 547, "symmetry": "E", "area_percent_of_strongest": 6, "kinetic_energy_and_motion": "O 87%; stretches Zn–O"}, {"frequency_cm-1": 549, "symmetry": "E", "area_percent_of_strongest": 3, "kinetic_energy_and_motion": "O 93%; stretches Zn–O"}, {"frequency_cm-1": 557, "symmetry": "A1", "area_percent_of_strongest": 12, "kinetic_energy_and_motion": "O 89%; stretches Mg–O and Zn–O"}], "optical_modes_by_where_symmetry_allows_them": {"Raman and infrared": "11A1 + 15E", "neither Raman nor infrared": "4A2"}, "mean_electronic_permittivity": 4.05}, "structure": {"cell": {"a": 6.478, "c": 5.199}, "sites": [["Mg", "1a", 0, 0, 0], ["Zn", "1b", "1/3", "2/3", 0.4987], ["Zn", "3d", 0.5007, 0.4993, 0.998], ["Zn", "3d", 0.8332, 0.1668, 0.5005], ["O", "1a", 0, 0, 0.3792], ["O", "1b", "1/3", "2/3", 0.8799], ["O", "3d", 0.5001, 0.4999, 0.3796], ["O", "3d", 0.8342, 0.1658, 0.8809]], "relaxed_in": "r²SCAN", "starting_structure": "a calculated one from the Materials Project"}, "ground_state": {"method": "r²SCAN", "program": "dft", "energy_above_hull_meV_per_atom": 12, "magnetic_order": "none"}, "notes_on_the_results": {"notes": ["The line at 90 cm⁻¹ is 67% as strong as the strongest, so the calculation's error could make them change places.", "For the three strongest lines, the sites with at least 15% of the kinetic energy are: Zn2 (30%), Zn1 (28%) and Zn3 (20%) in the E line at 99 cm⁻¹; Zn3 (44%) and Zn2 (34%) in the E line at 90 cm⁻¹; O2 (30%), O1 (24%), O4 (17%) and O3 (15%) in the E line at 427 cm⁻¹. An element's sites are numbered in the structure's order.", "With a least direct gap of only 1.54 eV in r²SCAN, the Raman strengths are rough, and in our test a gap of 1.2 eV gave ZnO the wrong strongest line. They grow fast as a gap narrows, so any error in the gap shows in them, and a laser of 2.33 eV that is near the real gap, or above it, gives other strengths, by resonance.", "Polar modes are given at their transverse frequencies, with only the Raman area that is scattered within about 15 cm⁻¹ of those. Their longitudinal and oblique waves scatter at other frequencies, up to 604 cm⁻¹, and are left out of the lines, the total and the shares.", "A separate calculation of its harmonic spectrum, by frozen waves, found no imaginary mode at its own wavevectors."]}, "run_times": {"this_property": ["r²SCAN DFPT Γ-point phonons, permittivity and Born charges with their ground state (16 atoms, 150 k-points, further k-points of its own for the field's response): 1.8 min on 16 vCPUs (Intel Xeon).", "r²SCAN DFPT Raman tensors and χ⁽²⁾ with their ground state (16 atoms, 80 k-points, 252-point k-mesh for the density and further k-points of its own for the field's response): 4.6 min on 16 vCPUs (AMD EPYC).", "Together these used 1.7 vCPU-hours."]}}